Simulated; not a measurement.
{"formula": "Zr4PdZn", "space_group": "P4/mmm", "property": "relaxed structure and formation energy", "method": {"name": "r²SCAN", "program": "dft", "known_error": "On alloys and other crystals with few anions or none in our tests, it missed measured formation enthalpies by 0.05 eV per atom and volumes by 1.5% on average. Its competing phases and elements may have used one too. Put on one zero, their energies agreed within 0.13 meV per atom in nine of ten, but about one magnetic run in fifty ended in another state."}, "notes": ["A learned potential took the relaxation's first steps, and DFT finished it. No distortion of lower symmetry was looked for, except any that an order of spins or orbitals brings, so the crystal may be unstable against one.", "The hull is built from a list of measured and predicted phases of these elements, in the same method. Most of those were relaxed by a learned potential and then loosely by DFT, which in a few left the potential's cell as it was.", "In our tests the cohesive energies of 22 transition metals missed by 0.4 eV per atom on average, and a compound carries its elements' errors in proportion.", "The states at the Fermi level are averaged over about 0.1 eV.", "A label such as Zr1 counts that element's sites, in the structure's order.", "The formation energy is relative to ω-Zr (lower in r²SCAN than its usual form), fcc Pd (ferromagnetic in r²SCAN, unlike the real metal; the moments lower that metal by about 10 meV per Pd atom) and hcp Zn.", "Our list of phases has no other structure of this formula, so none was compared."], "values": {"formation_energy_eV_per_atom": -0.359, "energy_above_hull_meV_per_atom": 0, "cohesive_energy_eV_per_atom": 5.08, "band_gap_eV": 0.0, "states_at_fermi_level_per_eV_per_atom": 0.66, "unenhanced_sommerfeld_coefficient_mJ_per_K2_per_mol_of_atoms": 1.57, "density_g_per_cm3": 7.37, "volume_Å3_per_atom": 20.15, "magnetic_order": "none", "dimensions_of_bonding": 3, "is_polar": false, "nearest_neighbours_Å": {"Zr–Pd": 2.91, "Zr–Zn": 2.91}, "neighbours": {"Zr1": "4 Zn at 2.91 Å and 9 Zr (4 at 3.12, 4 at 3.31 and 1 at 3.44 Å)", "Zr2": "4 Pd at 2.91 Å and 9 Zr (4 at 3.12, 4 at 3.31 and 1 at 3.45 Å)", "Pd": "8 Zr at 2.91 Å and 4 Pd at 3.31 Å", "Zn": "8 Zr at 2.91 Å and 4 Zn at 3.31 Å"}, "lowest_mixture_of_other_formulas": [{"formula": "Zr8Pd3Zn", "space_group": "P4/mmm", "share_of_atoms": 0.667, "formation_energy_eV_per_atom": -0.426, "structure_is_by_analogy": true}, {"formula": "ZrZn", "space_group": "Pm-3m", "share_of_atoms": 0.222, "formation_energy_eV_per_atom": -0.322, "structure_is_from": "the Materials Project"}, {"formula": "Zr", "share_of_atoms": 0.111}], "energy_above_that_mixture_meV_per_atom": -4}, "structure": {"cell": {"a": 3.312, "c": 11.019}, "sites": [["Zr", "2g", 0, 0, 0.3439], ["Zr", "2h", 0.5, 0.5, 0.1565], ["Pd", "1a", 0, 0, 0], ["Zn", "1d", 0.5, 0.5, 0.5]], "relaxed_in": "r²SCAN", "before_relaxation": {"source": "a guess, made by putting other elements into another crystal's structure, and relaxing or resizing it with learned potentials", "space_group": "P4/mmm", "cell": {"a": 3.328, "c": 10.973}, "sites": [["Zr", "2g", 0, 0, 0.3435], ["Zr", "2h", 0.5, 0.5, 0.1571], ["Pd", "1a", 0, 0, 0], ["Zn", "1d", 0.5, 0.5, 0.5]]}}, "notes_on_the_results": {"notes": ["The relaxed crystal is itself among the listed phases, one built by analogy with a form of Ti₄PdZn.", "No lower state came from starting with parallel or opposed spins."]}, "run_times": {"relaxation_and_ground_state": ["The learned potential PET-MAD, first guess at the structure, which DFT may not use (6 atoms): 11 s on 4 vCPUs (AMD EPYC).", "r²SCAN single point, 11 runs: from 8 s (6 atoms, 256 k-points, light settings) to 33 s (12 atoms, 128 k-points, spin-polarised, light settings) on 4 vCPUs (AMD EPYC), summing to 3.1 min.", "r²SCAN relaxation (6 atoms, 324 k-points, 5 steps): 14 s on 4 vCPUs (AMD EPYC).", "r²SCAN single point with band energies (6 atoms, 392 k-points, bands at 168 k-points): 20 s on 4 vCPUs (AMD EPYC).", "Together these used 16 vCPU-minutes."]}}